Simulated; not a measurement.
{"title": "On fluorinated bixbyite Y₂O₃(111), with 3.1 F per nm², Hhfac hands one hfac to one Y atom, and leaves with one of the surface's halogen atoms", "sort": "barrier of a ligand exchange", "process": "A model of a step in thermal atomic layer etching. Materials and reagents are varied systematically, so this pair needn't be a known or workable etch.", "equation": "F* + Hhfac → hfac* + HF", "notation": "A star marks what is bound to the surface. Each gas is the one written molecule, though some would condense or form dimers, as those of Al and Ga do strongly. hfac is hexafluoroacetylacetonate.", "surface": "fluorinated bixbyite Y₂O₃(111), with 3.1 F per nm². The reacting atom is one of the top Y atoms, chosen for its bonds to F. It starts with 3 O and 3 F as neighbours, of which no F is terminal. Only paths that hand the ligand to that atom were searched.", "series": [{"series": "On fluorides and fluorinated surfaces, Hhfac hands one hfac to a metal atom, and leaves with one of the surface's halogen atoms", "what_changes": "the surface", "here": "fluorinated bixbyite Y₂O₃(111), with 3.1 F per nm²"}, {"series": "On fluorinated bixbyite Y₂O₃(111), with 3.1 F per nm², HL hands one L to one Y atom, and leaves with one of the surface's halogen atoms", "what_changes": "the ligand L", "here": "hfac"}], "method": {"slab": "The slab was cut from the bulk crystal, with 3 trilayers, of which the lowest is held. Some of the top layer's O were each exchanged for two F, at places that were sought with the learned potential PET-MAD and ranked in r²SCAN+rVV10. Its back has the same ending, which is held too. For this record DFT relaxed all but the 43 held atoms of the slab's 126 (Y₄₈O₆₆F₁₂), in a periodic cell of 14.97 by 14.97 Å at 120° (1.94 nm²) that is 27.5 Å high.", "dft": "Plane-wave PAW DFT, with a cutoff of 570 eV (around which the plane waves fade out), the Γ point alone, Gaussian smearing of 0.02 eV and a dipole correction. Each gas is one molecule in a box, at the same cutoff. Structures were converged on r²SCAN+rVV10's own forces, to 0.03 eV/Å unless a doubt says otherwise, by our optimiser, in which a learned potential only chooses the next point. Each energy is then a single point with a search for lower electronic states, magnetic ones included. The values in HSE06-D3(BJ), rev-vdW-DF2, RPBE and ωB97M-V are such single points on r²SCAN+rVV10's structures, and not those methods' own minima or saddles. RPBE has no dispersion term, so can put a state that dispersion binds, as it does a large adsorbed molecule, far too high.", "search": "Paths were searched with the potential PET-MAD (PET-MAD-S 1.6, learned from r²SCAN without spin), with D3(BJ) added. From 24 choices of reacting atoms it relaxed 205 poses with the bonds half made, tried to climb from 38 of them to saddles, and drove the bonds from 20 other starts, and found 9 paths, repeats included. The choices were of these sorts: H goes to a bridging F of the same Y atom; H goes to a bridging F that isn't bonded to that Y atom. 2 of the lowest paths were then tried in DFT. The record gives one that runs downhill from the gas if there is one, and otherwise the lowest, preferring those without side reactions. A lower path, or another reaction altogether, may exist. Any barrier between the gas and the path's start wasn't searched for in DFT. Where a path's products lie above its saddle, it was ranked mostly by their energy in the potential. The potential also searched for deeper bound states, from about 30 starts in which the ligand had already passed.", "zero_point_terms": "They are harmonic, from the vibrations of 16 atoms at and around the reacting bonds, with all the others held. None is given for a value whose free molecule isn't wholly among those atoms."}, "known_errors": ["This sort missed our check against the temperatures at which chlorosilanes begin to exchange Cl for F on fluoride powders, which tests only an order. Over 14 cases, the path's highest point over the free reagent in r²SCAN+rVV10 put 16 of 22 like pairs (73%) in the measured order, where the mark was 75% and chance gives 50%. No other reagent or sort of surface was tested. Si(CH₃)₄, which doesn't react, lay above SiCl₄ on 5 of the 5 fluorides that have both values, where the mark was 5 of 6. No single step's measured barrier was found.", "A search with twice the effort and another seed led DFT to a highest saddle or a product over 0.1 eV lower in 8 of 28 repeated cases (by up to 1.19 eV), and to another sort of outcome in 3. On bare oxides alone, it found a lower one in 4 of 7. A finer k-mesh changed 14 cases' energies by 0.003 eV on average (0.4% of their mean size), and by at most 0.01.", "Molecules and crystals passed our check of the changes between like cases, against measured or tabulated enthalpies, which include the vibrations that these energies lack. r²SCAN+rVV10's mean errors, with their shares of the enthalpies' mean size, were 0.17 eV (5%) for 19 sublimations of halides, 0.10 eV (9%) for 13 gaseous dimers and adducts, 0.31 eV (33%) for 9 gas reactions that each exchange two to four F for Cl (half of it from InF₃ alone) and 0.33 eV (35%) for 4 reactions that form gaseous acetylacetonates. In the first two groups its values mostly lie above the enthalpies. On r²SCAN+rVV10's structures the four shares were 4, 8, 50 and 52% in HSE06-D3(BJ); 11, 10, 39 and 46% in rev-vdW-DF2; 43, 42, 41 and 53% in RPBE; 4, 5, 35 and 24% in ωB97M-V.", "Energies are electronic ones, extrapolated to no smearing, with no zero-point, thermal or entropy terms and no spin–orbit coupling. They hold for this slab and coverage, and the slab's size wasn't varied for this case."], "doubts": ["Some of these results are doubtful; see the notes after them."], "reacting_bonds": {"site_and_mechanism": "H goes to a bridging F that isn't bonded to that Y atom", "bonds_to_form": ["O128–Y102", "H127–F124"], "bonds_to_break": ["H127–O140"]}, "outcome": "No saddle was found on this path. The atoms were dragged into the product's bonding, and fell out of it when they were let go. So as far as it was followed, this path needs only the rise to the products apart. The rest of the way to the gas wasn't calculated. Off this path, a larger rise is the leaving molecule's desorption (with any later settling of the surface), after the exchange, from the most strongly bound state that a separate search found.", "values": [{"quantity": "rise with no saddle", "definition": "The energy of the products apart less that of the path's start. r²SCAN+rVV10 found no saddle on the way. The other methods didn't test for one.", "eV": {"r²SCAN+rVV10": 0.59, "HSE06-D3(BJ)": 0.52, "rev-vdW-DF2": 0.48, "RPBE": 0.01, "ωB97M-V": 0.51}, "agreement": "The slab's 4 methods with dispersion span 0.11 eV, or 19% of r²SCAN+rVV10's value.", "zero_point_term_to_add_eV": {"r²SCAN+rVV10": -0.08}}, {"quantity": "largest rise", "definition": "Each method's own largest rise from one state to a later one, between the reactants and the products, among the path's states that it calculated. In r²SCAN+rVV10 it's from the path's start to the products apart.", "eV": {"r²SCAN+rVV10": 0.59, "HSE06-D3(BJ)": 0.52, "rev-vdW-DF2": 0.48, "RPBE": 0.39, "ωB97M-V": 0.51}, "agreement": "The slab's 4 methods with dispersion span 0.11 eV, or 19% of r²SCAN+rVV10's value.", "zero_point_term_to_add_eV": {"r²SCAN+rVV10": -0.08}}, {"quantity": "reaction energy", "definition": "The energy of the products apart less that of the reactants apart. It's negative where the step releases energy. The surface after was relaxed from this path's end, and may not be in its lowest form.", "eV": {"r²SCAN+rVV10": -0.51, "HSE06-D3(BJ)": -0.6, "rev-vdW-DF2": -0.33, "RPBE": 0.39, "ωB97M-V": -0.57}, "agreement": "The slab's 4 methods with dispersion agree on the sign, and span 0.27 eV, or 53% of r²SCAN+rVV10's value. RPBE, without dispersion, has the opposite sign to r²SCAN+rVV10."}, {"quantity": "energy of the deepest bound state that a separate search found", "definition": "From the reactants apart. The potential proposed it, and DFT relaxed it. The way into it wasn't calculated. In it the exchange is done, and the molecule that is to leave is still adsorbed. It has the bonds Y98–F139 2.62, Y103–O140 2.71, Y109–O128 2.38, Y109–O140 2.61, Y110–F124 2.29, F124–H127 1.07 and F125–H127 1.21 Å.", "eV": {"r²SCAN+rVV10": -1.43, "HSE06-D3(BJ)": -1.46, "rev-vdW-DF2": -1.14, "RPBE": -0.06, "ωB97M-V": -1.37}, "agreement": "The slab's 4 methods with dispersion agree on the sign, and span 0.32 eV, or 22% of r²SCAN+rVV10's value. RPBE, without dispersion, has the same sign as r²SCAN+rVV10."}, {"quantity": "rise from that state", "definition": "The energy of the leaving gas and the surface after the step, less that state's. It is the leaving molecule's desorption (with any later settling of the surface), after the exchange, from the most strongly bound state that a separate search found. It matters only if the molecule reaches that state. The other values count from the path's own states.", "eV": {"r²SCAN+rVV10": 0.92, "HSE06-D3(BJ)": 0.87, "rev-vdW-DF2": 0.81, "RPBE": 0.45, "ωB97M-V": 0.79}, "agreement": "The slab's 4 methods with dispersion span 0.13 eV, or 14% of r²SCAN+rVV10's value."}], "notes": ["Once the gas had left, the ligand moved to another atom, from Y102 to Y103, Y109 and Y98.", "DFT also converged a saddle of a proposed path, at +0.01 eV from the reactants apart, which isn't on the path that is given."], "states": {"about": "All of these are r²SCAN+rVV10's, unless a key names another method. An atom's number is its place in the cell, and a bonded neighbour is any atom within about 1.3 times the sum of the covalent radii, which at a saddle can be a mere contact. Energies count from the surface before the step, with any arriving gas far away. Stiff vibrations are the harmonic ones above 1300 cm⁻¹, of the atoms around the reacting bonds alone. A slab's gap and edges are those of the whole thin slab at its k-points, surface states and underside included, so they aren't the material's own. Where a molecule has no bound empty level, its LUMO is a state of its box. The dipole is the whole cell's, and is positive where its positive end is on top.", "in_order": [{"state": "the surface before the step", "is": "a minimum", "bonded_neighbours_Å": {"Y102": "O86 2.19, O85 2.19, O84 2.19, F121 2.33, F123 2.33, F122 2.33", "F124": "Y109 2.34, Y103 2.40, Y98 2.85"}, "bader_charges_e": {"Y102": 2.26, "F124": -0.86}, "gap_eV": {"r²SCAN+rVV10": 4.25, "HSE06-D3(BJ)": 5.17}, "band_edges_from_the_vacuum_eV": {"r²SCAN+rVV10": {"highest_filled": -6.06, "lowest_empty": -1.8}, "HSE06-D3(BJ)": {"highest_filled": -6.75, "lowest_empty": -1.59}}, "dipole_e_Å": 0.07}, {"state": "the arriving gas", "is": "a molecule of C₅H₂O₂F₆", "lengths_Å": {"H127–O140": 1.01}, "stiff_vibrations_per_cm": [1388, 1543, 1665, 2895], "bonded_neighbours_Å": {"H127": "O140 1.01", "O128": "C129 1.23", "O140": "H127 1.01, C135 1.31"}, "bader_charges_e": {"H127": 0.65, "O128": -1.15, "O140": -1.16}, "homo_lumo_gap_eV": {"r²SCAN+rVV10": 3.76, "HSE06-D3(BJ)": 4.67}}, {"state": "the path's start", "is": "a minimum", "energy_eV": -1.1, "lengths_Å": {"O128–Y102": 3.89, "H127–F124": 0.99, "H127–O140": 1.46}, "stiff_vibrations_per_cm": [1435, 1666, 2734], "bonded_neighbours_Å": {"Y102": "O84 2.19, O86 2.19, O85 2.20, F123 2.28, F122 2.32, F121 2.33", "F124": "H127 0.99, Y98 2.40", "H127": "F124 0.99", "O128": "C129 1.23, Y109 2.41", "O140": "C135 1.29, Y109 2.60, Y103 2.83"}, "bader_charges_e": {"Y102": 2.26, "F124": -0.79, "H127": 0.73, "O128": -1.2, "O140": -1.27, "sum over the atoms from the gas": -0.13}, "gap_eV": {"r²SCAN+rVV10": 2.16, "HSE06-D3(BJ)": 3.23}, "dipole_e_Å": 0.0, "other_bonds_since_the_reactants": "Y103–F138, Y103–O140, Y109–O128 and Y109–O140 formed, and Y103–F124 and Y109–F124 parted"}, {"state": "the path's end", "is": "no minimum, but the point to which the atoms were dragged", "energy_eV": -0.72, "lengths_Å": {"O128–Y102": 2.86, "H127–F124": 0.95, "H127–O140": 1.7}, "other_bonds_since_the_reactants": "Y109–O128 and Y109–O140 formed, and Y103–F124 and Y109–F124 parted"}, {"state": "the surface after the step", "is": "a minimum", "lengths_Å": {"O128–Y102": 4.27}, "stiff_vibrations_per_cm": [1483, 1676], "bonded_neighbours_Å": {"Y102": "O86 2.19, O84 2.19, O85 2.19, F123 2.29, F122 2.32, F121 2.34", "O128": "C129 1.23, Y109 2.38", "O140": "C135 1.28, Y109 2.61, Y103 2.69"}, "bader_charges_e": {"Y102": 2.26, "O128": -1.2, "O140": -1.28}, "gap_eV": {"r²SCAN+rVV10": 2.31, "HSE06-D3(BJ)": 3.38}, "band_edges_from_the_vacuum_eV": {"r²SCAN+rVV10": {"highest_filled": -6.06, "lowest_empty": -3.75}, "HSE06-D3(BJ)": {"highest_filled": -6.76, "lowest_empty": -3.38}}, "dipole_e_Å": 0.04, "other_bonds_since_the_reactants": "Y98–F139, Y103–O140, Y109–O128 and Y109–O140 formed"}, {"state": "the leaving gas", "is": "a molecule of HF", "lengths_Å": {"H127–F124": 0.92}, "stiff_vibrations_per_cm": [4092], "bonded_neighbours_Å": {"F124": "H127 0.92", "H127": "F124 0.92"}, "bader_charges_e": {"F124": -0.72, "H127": 0.72}, "homo_lumo_gap_eV": {"r²SCAN+rVV10": 9.74, "HSE06-D3(BJ)": 10.74}}]}, "structures": {"about": "Positions in Å of the reacting groups and the atoms that hold them, with the vacuum along +z. The minima and saddles are r²SCAN+rVV10's. The slab is periodic in its plane, so two bonded atoms may be printed a cell apart.", "the path's start": "O84 9.13 14.05 12.31; O85 7.64 10.97 12.31; O86 5.73 13.85 12.33; Y98 2.18 9.52 13.13; Y102 7.50 12.94 13.26; Y103 0.01 12.98 13.36; Y109 3.93 13.18 13.56; F121 7.46 14.99 14.37; F122 9.27 11.98 14.40; F123 5.82 11.81 14.32; F124 1.89 10.27 15.39; H127 1.90 11.26 15.44; O128 4.66 13.67 15.81; C129 4.06 14.42 16.58; C130 4.94 15.44 17.32; F131 4.23 16.28 18.10; F132 5.83 14.81 18.09; F133 5.61 16.19 16.43; C134 2.67 14.39 16.88; C135 1.82 13.47 16.31; C136 0.45 13.27 16.96; F137 -0.03 14.37 17.54; F138 -0.46 12.86 16.04; F139 0.53 12.30 17.88; O140 2.06 12.70 15.30; H141 2.29 15.03 17.66", "the surface after the step": "O84 9.14 14.06 12.32; O85 7.63 10.98 12.31; O86 5.73 13.84 12.33; Y98 2.17 9.58 13.10; Y102 7.50 12.95 13.25; Y103 0.03 12.93 13.37; Y109 3.90 13.17 13.59; F121 7.44 15.00 14.38; F122 9.27 11.99 14.40; F123 5.83 11.83 14.36; O128 4.21 13.30 15.95; C129 3.87 12.71 16.98; C130 4.72 12.98 18.24; F131 3.95 13.08 19.34; F132 5.56 11.95 18.43; F133 5.44 14.09 18.12; C134 2.81 11.78 17.12; C135 1.99 11.46 16.07; C136 0.90 10.41 16.32; F137 0.83 9.94 17.55; F138 -0.31 10.87 15.97; F139 1.14 9.32 15.50; O140 2.01 11.90 14.87; H141 2.65 11.32 18.09", "the deeper bound state": "O84 9.13 14.08 12.31; O85 7.57 11.02 12.28; O86 5.70 13.86 12.32; Y98 2.15 9.59 13.09; Y102 7.47 13.00 13.24; Y103 0.02 12.93 13.37; Y109 3.88 13.17 13.60; Y110 9.03 9.80 13.51; F121 7.43 15.01 14.38; F122 9.22 12.05 14.36; F123 5.80 11.85 14.34; F124 9.83 9.45 15.62; F125 11.74 8.55 14.81; H127 10.77 9.02 15.36; O128 4.18 13.31 15.95; C129 3.83 12.73 16.98; C130 4.62 13.05 18.27; F131 3.79 13.51 19.23; F132 5.20 11.93 18.74; F133 5.56 13.96 18.06; C134 2.78 11.79 17.13; C135 1.97 11.44 16.07; C136 0.89 10.39 16.31; F137 0.82 9.92 17.54; F138 -0.32 10.86 15.96; F139 1.12 9.31 15.49; O140 2.01 11.86 14.86; H141 2.61 11.34 18.09"}, "notes_on_the_results": {"doubts": ["The path's start is a minimum at -1.10 eV in r²SCAN+rVV10, in which H127–O140 parted already. No saddle was located for that, and the path covers only the way on from there.", "One of the potential's lowest adsorbed complexes reacted as DFT relaxed it, by this step or another, so there may be a way with no barrier.", "The path was followed only to where the leaving halogen is still bonded to the surface, so a saddle may follow, and the rise may be larger."]}, "run_times": ["search for a molecule's low forms with the learned potential OrbMol-v2, 2 runs (2 to 15 atoms): 16 to 82 s each on 8 vCPUs (AMD EPYC).", "search for the step's paths with the learned potential PET-MAD and D3(BJ) (141 atoms): 10,153 s on 16 vCPUs (AMD EPYC).", "r²SCAN+rVV10 relaxation, with the learned potential PET-MAD choosing the steps, 12 runs (126 to 141 atoms): 90 to 791 s each on 16 vCPUs (AMD EPYC, Intel Xeon).", "r²SCAN+rVV10 single point, with a search for lower electronic states, 14 runs (126 to 141 atoms): 136 to 630 s each on 16 vCPUs (AMD EPYC, Intel Xeon, Intel Xeon 6975P-C).", "r²SCAN+rVV10 relaxation of a molecule in the DFT code, with the learned potential PET-MAD choosing the steps, 3 runs (2 to 15 atoms): 15 to 44 s each on 8 vCPUs (AMD EPYC).", "r²SCAN+rVV10 single point of a molecule in the DFT code, with a search for lower electronic states, 4 runs (2 to 15 atoms): 14 to 38 s each on 8 vCPUs (AMD EPYC).", "r²SCAN+rVV10 search for saddles and their ends in the DFT code, with the learned potential PET-MAD choosing the steps (141 atoms): 5,161 s on 16 vCPUs (Intel Xeon).", "rev-vdW-DF2 single point of a molecule in the DFT code, with a search for lower electronic states, 3 runs (2 to 15 atoms): 18 to 22 s each on 8 vCPUs (AMD EPYC).", "RPBE single point of a molecule in the DFT code, with a search for lower electronic states, 3 runs (2 to 15 atoms): 9 to 12 s each on 8 vCPUs (AMD EPYC, Intel Xeon).", "HSE06-D3(BJ) single point of a molecule in the DFT code, with a search for lower electronic states, 2 runs (15 atoms): 17 to 19 s each on one H200.", "ωB97M-V single point of a molecule in the DFT code, with a search for lower electronic states, 2 runs (15 atoms): 18 to 22 s each on one H200.", "HSE06-D3(BJ) single point of a molecule in the DFT code, with a search for lower electronic states, 2 runs (2 atoms): 19 to 21 s each on 8 vCPUs (AMD EPYC).", "ωB97M-V single point of a molecule in the DFT code, with a search for lower electronic states, 2 runs (2 atoms): 53 to 66 s each on 8 vCPUs (AMD EPYC, Intel Xeon).", "rev-vdW-DF2 single point, with a search for lower electronic states, 3 runs (126 to 141 atoms): 57 to 101 s each on 16 vCPUs (AMD EPYC).", "RPBE single point, with a search for lower electronic states, 3 runs (126 to 141 atoms): 66 to 94 s each on 16 vCPUs (AMD EPYC, Intel Xeon, Intel Xeon 6975P-C).", "HSE06-D3(BJ) single point, with a search for lower electronic states, 2 runs (126 to 139 atoms): 22 to 28 s each on one H200.", "ωB97M-V single point, with a search for lower electronic states, 2 runs (126 to 139 atoms): 46 to 58 s each on one H200.", "rev-vdW-DF2 single points on 2 structures in the DFT code, with a search for lower electronic states (141 atoms): 330 s on 16 vCPUs (Intel Xeon).", "RPBE single points on 2 structures in the DFT code, with a search for lower electronic states (141 atoms): 233 s on 16 vCPUs (AMD EPYC).", "HSE06-D3(BJ) single points on 2 structures in the DFT code, with a search for lower electronic states (141 atoms): 52 s on one H100.", "ωB97M-V single points on 2 structures in the DFT code, with a search for lower electronic states (141 atoms): 155 s on one H100.", "r²SCAN+rVV10 force constants by finite differences in the DFT code, 3 runs (126 to 141 atoms): 983 to 2,464 s each on 16 vCPUs (AMD EPYC, Intel Xeon).", "r²SCAN+rVV10 force constants by finite differences in the DFT code, 2 runs (2 to 15 atoms): 47 to 146 s each on 8 vCPUs (AMD EPYC, Intel Xeon).", "search for bound states with the learned potential PET-MAD and D3(BJ) (141 atoms): 479 s on 16 vCPUs (Intel Xeon).", "HSE06-D3(BJ) single point, with a search for lower electronic states (141 atoms): 25 s on one H100.", "ωB97M-V single point, with a search for lower electronic states (141 atoms): 96 s on one H100.", "search for low forms with the learned potential PET-MAD and D3(BJ) (139 atoms): 2,136 s on 16 vCPUs (AMD EPYC).", "r²SCAN+rVV10 relaxation of a molecule in the DFT code, with the learned potential OrbMol-v2 choosing the steps, 2 runs (2 to 15 atoms): 12 to 27 s each on 16 vCPUs (AMD EPYC).", "r²SCAN+rVV10 single point of a molecule in the DFT code, with a search for lower electronic states (15 atoms): 29 s on 16 vCPUs (AMD EPYC).", "rev-vdW-DF2 single point of a molecule in the DFT code, with a search for lower electronic states (15 atoms): 20 s on 16 vCPUs (AMD EPYC).", "RPBE single point of a molecule in the DFT code, with a search for lower electronic states (15 atoms): 13 s on 16 vCPUs (AMD EPYC)."]}